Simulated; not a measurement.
{"material": "amorphous SiO₂/largely crystalline HfO₂ with an oxide layer of 50% P and 50% Zr", "family": "dipole layers between amorphous silica and largely crystalline hafnia", "design": {"dopant": "Zr", "codopant": "P", "share": 50}, "added_cations_1e14_per_cm2": {"P": 3.63, "Zr": 3.63}, "method": "Learned potentials made this structure. NEP89 quenched the two films, and PET-MAD relaxed them, and then, with every mass set to 25 u, melted the middle of the stack at 5000 K, held it at 3200 K for 4.5 ps, cooled it to 1400 K in 9 ps and then to 100 K, and relaxed it. r²SCAN at 500 eV (PAW, Γ point, dipole correction) then relaxed it for up to 12 steps, towards 0.12 eV/Å. Atoms tagged 0 stayed where the potentials put them, and those tagged 2 moved as one body. The undoped stacks' and crystalline oxides' values were calculated beforehand in the DFT code, with the same PAW files. A threshold shift is the vacuum step of a blank, which is the same stack with a layer of HfO₂, less this stack's. In trials with P alone, no chain of bonds joined the silica to the hafnia in 3 of 16 cells. The shift of such a cell is that of two separate faces with the oxide between them, and not of a bonded gate stack.", "check_against_measurements": "This method missed its check: for six elements, differences between mean shifts were 0.32 V off, where 0.25 was allowed and predicting no change gives 0.44. That supports a large change's direction, and not its size. The other quantities are unchecked. No measured shift was compared for P. No measured shift was compared for Zr.", "limits": "There is no silicon channel, gate metal or fixed charge, and the layer was put at the interface by hand. The potentials have no explicit long-range electrostatics. PET-MAD's energies favour large dipoles more than r²SCAN's do, so it probably exaggerates differences between layers. The slab's free faces can set its gap. The melt's height is fixed by an assumed volume for each oxide, which the added thickness mostly repeats.", "note": "This is one small glass. Its step scatters from glass to glass by 0.6 to 1.2 V, depending on the layer, so only the mean of many is a prediction. A state's shares are as the DFT code divides it among the atoms, and another division would give other shares.", "zero_of_the_shifts": "The blank only adds HfO₂ to HfO₂, which should shift nothing, yet its vacuum step lies 0.26 ± 0.05 V from that of the stack with no layer, for an unknown cause. So the zero of these shifts is unsure by about that much, and those from the blank were mostly more negative than the measured ones.", "threshold_shift_of_all_cells_V": {"mean": -0.347, "standard_error": 0.082, "cells": 127, "mean_from_the_stack_with_no_layer": -0.082}, "r2SCAN": {"vacuum_step_hafnia_less_silica_eV": -1.198, "slab_gap_eV": 4.033, "highest_filled_state_shares": {"O": 0.95, "Si": 0.03, "Hf": 0.0, "Zr": 0.0, "P": 0.02}, "lowest_empty_state_shares": {"O": 0.39, "Si": 0.0, "Hf": 0.46, "Zr": 0.15, "P": 0.0}, "threshold_shift_V": -0.097, "largest_force_left_eV_per_angstrom": 0.072, "dopants": {"P": {"effective_coordination_number": 3.93, "oxygen_bond_angstrom": 1.539, "share_of_its_oxygens_on_Si": 0.19, "share_of_its_oxygens_on_Hf": 0.31}, "Zr": {"effective_coordination_number": 5.46, "oxygen_bond_angstrom": 2.087, "share_of_its_oxygens_on_Si": 0.24, "share_of_its_oxygens_on_Hf": 0.43}}, "Si_O_Si_bridges": 44, "oxygens_on_one_Si": 8, "O_O_bonds": 0}, "structure_from_the_learned_potentials": {"cell_angstrom": [10.5, 10.5, 30.0], "elements": "O O Si O O O O Si O O O Si O O O Si O Si Si O O O O O O O Si O Si Si O O O Si O O Si O Si O Si O O O O Si O O Si O Si O O O O Si O O Si O O Si Si O O Si Si O Si Si O O O O Hf O O O O O O O O O Hf Hf O Hf Hf O O Hf O Hf O O O Hf O Hf Hf O O O O O O Hf Hf O O O Hf Hf O O Hf O Hf O O Hf O O O Hf O O O O Hf Hf O Hf O O O Hf O O O O Hf Hf Zr O O O Zr O Zr O O P O O O O O O O O P P O O Zr O O P", "tags": "10001001100001100100101100100110101011111001100111110011100001001111001122121112221222121112211211212121222122111212121122221221111222112111212111111111111111111111111111", "positions_angstrom": [[6.319, 8.614, 10.024], [10.329, 9.98, 5.572], [3.38, 1.358, 6.274], [6.757, 5.049, 8.468], [0.68, 9.467, 10.1], [6.169, 8.656, 5.771], [4.841, 9.188, 7.954], [3.536, 9.162, 11.988], [3.339, 4.422, 12.351], [3.032, 5.545, 5.346], [8.821, 7.913, 5.647], [7.364, 7.682, 6.315], [7.902, 3.769, 6.499], [8.486, 7.313, 10.507], [3.305, 1.896, 10.523], [0.332, 0.782, 6.39], [10.494, 8.426, 7.68], [4.251, 2.088, 9.205], [10.331, 9.633, 8.769], [9.469, 2.91, 8.496], [9.127, 3.926, 10.844], [4.723, 3.605, 9.096], [4.79, 6.55, 9.106], [5.484, 1.245, 9.923], [10.488, 4.592, 6.791], [1.016, 7.548, 5.381], [10.257, 3.48, 9.767], [3.54, 8.05, 6.009], [9.413, 3.357, 6.935], [4.013, 9.312, 14.758], [0.249, 3.41, 12.805], [0.295, 0.471, 7.993], [0.687, 2.369, 10.468], [10.304, 8.426, 6.049], [3.845, 8.414, 13.405], [1.853, 0.997, 5.954], [0.487, 9.642, 11.702], [7.95, 7.134, 13.237], [4.641, 1.388, 11.359], [7.497, 5.112, 15.967], [0.871, 2.01, 12.036], [9.912, 2.078, 6.068], [6.963, 6.157, 6.011], [5.653, 4.959, 11.083], [0.766, 4.672, 9.258], [3.625, 4.202, 6.112], [1.872, 6.428, 7.512], [1.978, 9.431, 12.207], [7.794, 8.337, 9.428], [3.806, 8.505, 10.52], [5.446, 5.05, 9.455], [0.034, 0.625, 12.194], [3.558, 1.579, 7.882], [3.666, 2.724, 5.423], [5.276, 2.562, 12.28], [4.903, 8.201, 9.339], [4.439, 0.004, 12.1], [4.324, 0.111, 5.808], [2.386, 6.914, 6.028], [5.187, 4.408, 6.48], [7.48, 7.823, 7.914], [9.038, 7.24, 12.054], [4.714, 9.126, 6.352], [2.556, 3.998, 7.336], [9.965, 8.55, 12.287], [9.428, 4.335, 12.384], [4.911, 4.156, 12.308], [2.239, 2.079, 12.833], [6.7, 4.818, 6.857], [1.29, 4.928, 7.748], [9.92, 5.877, 12.288], [8.763, 9.63, 9.253], [6.4, 5.73, 24.589], [1.149, 8.484, 22.829], [2.939, 7.903, 17.881], [1.141, 5.757, 22.637], [9.861, 9.823, 20.948], [2.595, 3.6, 18.344], [1.436, 8.958, 18.613], [4.653, 8.486, 22.817], [4.652, 0.511, 22.632], [6.4, 0.48, 24.585], [6.066, 2.692, 16.414], [2.897, 5.732, 24.583], [9.902, 9.604, 23.126], [8.148, 1.767, 24.222], [3.297, 4.408, 20.938], [8.148, 7.016, 24.219], [4.168, 3.036, 17.265], [4.782, 6.906, 18.294], [8.59, 2.594, 16.899], [4.649, 1.769, 24.216], [4.648, 3.235, 22.826], [4.466, 6.049, 20.279], [6.325, 4.524, 21.086], [9.899, 8.169, 24.654], [7.385, 1.102, 14.694], [6.37, 5.627, 17.643], [6.397, 8.172, 24.641], [4.476, 0.06, 20.498], [4.649, 7.021, 24.21], [5.256, 1.876, 18.658], [6.397, 2.922, 24.65], [5.676, 6.799, 15.011], [1.145, 3.232, 22.826], [9.896, 5.727, 24.589], [8.155, 8.481, 22.829], [1.95, 3.042, 20.042], [9.894, 4.351, 23.119], [9.896, 2.92, 24.647], [6.384, 9.559, 20.895], [9.659, 4.393, 20.72], [8.388, 5.964, 20.549], [2.896, 4.352, 23.119], [7.641, 10.131, 18.761], [2.903, 8.171, 24.64], [5.162, 3.044, 20.455], [9.903, 0.479, 24.598], [6.326, 8.549, 18.82], [2.824, 9.588, 21.044], [2.897, 2.921, 24.646], [2.902, 9.604, 23.115], [8.155, 0.505, 22.641], [4.65, 5.756, 22.634], [6.492, 6.964, 20.101], [1.148, 1.768, 24.218], [2.904, 0.48, 24.583], [9.823, 6.726, 15.861], [6.383, 10.382, 16.673], [6.222, 1.509, 20.974], [8.066, 0.414, 20.573], [6.399, 4.353, 23.12], [8.146, 3.228, 22.826], [1.146, 7.018, 24.218], [0.317, 2.275, 19.382], [8.318, 3.941, 13.458], [8.147, 5.756, 22.637], [0.938, 8.484, 20.401], [2.786, 7.066, 19.937], [3.399, 1.798, 20.494], [1.145, 0.509, 22.637], [9.88, 7.201, 20.271], [6.406, 9.604, 23.115], [7.062, 1.458, 17.768], [7.627, 3.206, 15.207], [3.439, 2.757, 15.195], [5.514, 4.59, 13.839], [4.827, 4.89, 16.315], [7.894, 7.094, 15.225], [3.675, 8.606, 16.139], [2.148, 3.859, 13.906], [5.063, 4.46, 18.882], [4.523, 9.401, 18.853], [0.459, 5.791, 16.376], [3.138, 1.224, 16.979], [7.179, 7.461, 17.31], [7.862, 9.158, 15.097], [7.902, 4.991, 18.794], [8.129, 2.075, 19.409], [3.065, 0.185, 14.704], [0.874, 4.896, 15.196], [5.543, 9.871, 14.475], [2.588, 1.403, 15.554], [6.836, 10.272, 15.206], [1.182, 1.822, 15.319], [10.428, 4.885, 17.503], [9.458, 3.528, 18.712], [1.641, 6.609, 16.936], [3.339, 5.651, 14.556], [4.794, 5.571, 14.892]]}, "structure_after_r2SCAN": {"cell_angstrom": [10.5, 10.5, 30.0], "elements": "O O Si O O O O Si O O O Si O O O Si O Si Si O O O O O O O Si O Si Si O O O Si O O Si O Si O Si O O O O Si O O Si O Si O O O O Si O O Si O O Si Si O O Si Si O Si Si O O O O Hf O O O O O O O O O Hf Hf O Hf Hf O O Hf O Hf O O O Hf O Hf Hf O O O O O O Hf Hf O O O Hf Hf O O Hf O Hf O O Hf O O O Hf O O O O Hf Hf O Hf O O O Hf O O O O Hf Hf Zr O O O Zr O Zr O O P O O O O O O O O P P O O Zr O O P", "tags": "10001001100001100100101100100110101011111001100111110011100001001111001122121112221222121112211211212121222122111212121122221221111222112111212111111111111111111111111111", "positions_angstrom": [[6.353, 8.575, 10.024], [10.329, 9.98, 5.572], [3.38, 1.358, 6.274], [6.757, 5.049, 8.468], [0.728, 9.479, 10.074], [6.169, 8.656, 5.771], [4.841, 9.188, 7.954], [3.67, 9.181, 11.956], [3.532, 4.383, 12.3], [3.032, 5.545, 5.346], [8.821, 7.913, 5.647], [7.364, 7.682, 6.315], [7.902, 3.769, 6.499], [8.592, 7.337, 10.471], [3.433, 1.816, 10.526], [0.332, 0.782, 6.39], [10.494, 8.426, 7.68], [4.313, 2.071, 9.177], [10.331, 9.633, 8.769], [9.469, 2.91, 8.496], [9.218, 3.887, 10.856], [4.723, 3.605, 9.096], [4.795, 6.538, 9.087], [5.608, 1.261, 9.819], [10.488, 4.592, 6.791], [1.016, 7.548, 5.381], [10.313, 3.451, 9.747], [3.54, 8.05, 6.009], [9.413, 3.357, 6.935], [4.255, 9.322, 14.702], [0.448, 3.457, 12.747], [0.295, 0.471, 7.993], [0.8, 2.369, 10.421], [10.304, 8.426, 6.049], [4.003, 8.429, 13.363], [1.853, 0.997, 5.954], [0.62, 9.678, 11.678], [8.139, 7.114, 13.186], [4.828, 1.356, 11.292], [7.749, 5.119, 15.912], [1.027, 2.03, 11.994], [9.912, 2.078, 6.068], [6.963, 6.157, 6.011], [5.79, 4.963, 11.041], [0.783, 4.675, 9.256], [3.625, 4.202, 6.112], [1.872, 6.428, 7.512], [2.124, 9.512, 12.169], [7.829, 8.334, 9.419], [3.85, 8.501, 10.492], [5.458, 5.046, 9.442], [0.165, 0.66, 12.173], [3.558, 1.579, 7.882], [3.666, 2.724, 5.423], [5.472, 2.535, 12.202], [4.938, 8.186, 9.32], [4.66, -0.033, 12.031], [4.324, 0.111, 5.808], [2.386, 6.914, 6.028], [5.187, 4.408, 6.48], [7.48, 7.823, 7.914], [9.204, 7.259, 11.994], [4.714, 9.126, 6.352], [2.556, 3.998, 7.336], [10.121, 8.565, 12.266], [9.624, 4.376, 12.341], [5.104, 4.126, 12.265], [2.387, 2.073, 12.812], [6.7, 4.818, 6.857], [1.29, 4.928, 7.748], [10.115, 5.908, 12.176], [8.766, 9.651, 9.244], [6.675, 5.782, 24.508], [1.425, 8.536, 22.748], [3.213, 7.94, 17.834], [1.417, 5.809, 22.556], [10.138, 9.869, 20.871], [2.888, 3.631, 18.282], [1.7, 8.99, 18.548], [4.929, 8.538, 22.736], [4.928, 0.563, 22.551], [6.676, 0.532, 24.504], [6.34, 2.706, 16.361], [3.173, 5.784, 24.502], [10.178, 9.656, 23.045], [8.424, 1.819, 24.141], [3.571, 4.461, 20.862], [8.424, 7.068, 24.138], [4.445, 3.04, 17.205], [5.046, 6.919, 18.222], [8.876, 2.606, 16.835], [4.925, 1.821, 24.135], [4.924, 3.287, 22.746], [4.751, 6.082, 20.205], [6.593, 4.582, 21.006], [10.175, 8.221, 24.573], [7.635, 1.095, 14.665], [6.634, 5.637, 17.578], [6.673, 8.224, 24.56], [4.751, 0.108, 20.412], [4.925, 7.073, 24.13], [5.543, 1.871, 18.6], [6.673, 2.973, 24.569], [5.913, 6.791, 14.928], [1.421, 3.284, 22.745], [10.172, 5.779, 24.508], [8.431, 8.533, 22.748], [2.23, 3.098, 19.982], [10.17, 4.403, 23.038], [10.172, 2.971, 24.566], [6.655, 9.606, 20.806], [9.932, 4.438, 20.652], [8.66, 6.0, 20.474], [3.172, 4.404, 23.038], [7.932, 10.15, 18.683], [3.178, 8.223, 24.559], [5.453, 3.076, 20.386], [10.178, 0.531, 24.517], [6.593, 8.589, 18.721], [3.107, 9.638, 20.964], [3.173, 2.972, 24.565], [3.178, 9.656, 23.034], [8.431, 0.557, 22.56], [4.926, 5.808, 22.552], [6.774, 7.005, 20.005], [1.423, 1.82, 24.137], [3.18, 0.532, 24.502], [10.092, 6.741, 15.796], [6.624, 10.364, 16.62], [6.516, 1.56, 20.921], [8.347, 0.444, 20.498], [6.675, 4.405, 23.04], [8.422, 3.28, 22.745], [1.422, 7.07, 24.137], [0.591, 2.325, 19.336], [8.544, 4.02, 13.45], [8.422, 5.808, 22.556], [1.216, 8.531, 20.339], [3.068, 7.113, 19.883], [3.676, 1.848, 20.41], [1.421, 0.561, 22.556], [10.146, 7.241, 20.221], [6.682, 9.656, 23.034], [7.347, 1.458, 17.694], [7.901, 3.209, 15.165], [3.672, 2.759, 15.136], [5.732, 4.565, 13.774], [5.079, 4.887, 16.244], [8.153, 7.086, 15.172], [3.955, 8.626, 16.094], [2.367, 3.859, 13.866], [5.355, 4.468, 18.8], [4.785, 9.418, 18.782], [0.732, 5.821, 16.324], [3.432, 1.227, 16.933], [7.432, 7.473, 17.224], [8.107, 9.152, 15.032], [8.188, 5.026, 18.715], [8.393, 2.102, 19.329], [3.328, 0.206, 14.655], [1.114, 4.904, 15.148], [5.793, 9.858, 14.402], [2.842, 1.403, 15.524], [7.079, 10.258, 15.15], [1.425, 1.79, 15.335], [10.72, 4.923, 17.464], [9.728, 3.551, 18.647], [1.915, 6.645, 16.86], [3.578, 5.654, 14.488], [5.032, 5.565, 14.824]]}, "run_times": ["melt and quench of 2 cells with the learned potential PET-MAD, 64 runs (170 atoms): 2,089 to 5,265 s each on 4 vCPUs (AMD EPYC, Intel Xeon).", "r²SCAN relaxation, 128 runs (170 atoms): 126 to 1,198 s each on 16 vCPUs (AMD EPYC, Intel Xeon).", "HSE06 single point, 4 runs (170 atoms): 763 to 935 s each on 16 vCPUs (Intel Xeon)."]}